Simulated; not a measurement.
{"material": "amorphous Si₇₃H₂₇ at 1.914 g/cm³", "family": "covalent amorphous films", "design": {"base": "Si", "second": "H", "second_percent": 27, "third": null, "third_percent": 0, "fourth": null, "fourth_percent": 0, "packing": 87}, "nominal_atomic_percent": {"H": 27.0, "Si": 73.0}, "method": "One cell of this glass, which learned potentials quenched from the melt and DFT then relaxed. One cell's values scatter about the glass's. Springs hindered gas molecules from forming while it was hot, and where there is Si they also hinder any O from bonding to C or H. The density is an input. So fast a quench leaves far more dangling bonds than a real film has, and the composition may really crystallise or unmix. VASP then calculated the cells in r²SCAN+rVV10 at one k-point, without spin. A cell counts as relaxed if no force is over 0.15 eV/Å. A learned potential proposes how the ions follow a strain or a field, and directions in which it slides are pinned. That can leave one cell's modulus a fifth too high. The moduli are Voigt's averages, an upper bound. Neighbours are counted within 0.4 Å of the sum of their covalent radii but not across four-membered rings, and their means are over the atoms other than hydrogen. The mean bond length averages each kind of bond's median, and leaves out bonds to hydrogen. The formation energy is from the elements' crystals and molecules, whose runs had their own cutoff and k-meshes, with no correction. The electrons' responses are plain r²SCAN's. The spectrum is of independent electrons on a finer mesh, with the empty bands raised by HSE06's shift. The index is at 633 nm, from ε∞ in a finite field, with that spectrum's dispersion. A defect's absorption can pull a cell's index below √ε∞.", "check_against_measurements": {"summary": "Against measurements on deposited films, at their measured densities, this method's mean error, and its root-mean-square error in a change, were: Young's modulus 15% high and 31% (9 cases, and 4 with no value); index 31% high and 76% (10 cases, and 7 with no value); dielectric constant κ 4% low and 23% (13 cases, and 1 with no value). Over amorphous materials of all sorts, they were 1% high and 2% for 50 bond lengths, and 1% high and 13% for 53 coordination numbers. The index did no better than predicting no change. No formation energy or thermal conductivity was compared.", "properties": {"Young's modulus": {"bar": "missed, with an error in a change of 31%, against a bar of 22% and 143% for predicting no change", "least_change_taken_as_resolved": "37%"}, "dielectric constant κ": {"bar": "missed, with an error in a change of 23%, against a bar of 15% and 40% for predicting no change", "least_change_taken_as_resolved": "27%"}, "mean bond length": {"bar": "missed, with an error in a change of 2.7% among films, against a bar of 2% and 22% for predicting no change", "least_change_taken_as_resolved": "4%"}, "mean coordination number": {"bar": "missed, with an error in a change of 13% (15% among films), against a bar of 10% and 69% for predicting no change", "least_change_taken_as_resolved": "17%"}}, "failed": {"refractive index": "an error in a change of 76%, against a bar of 3.5% and 18% for predicting no change"}}, "caution": "Some of these results are doubtful; see the notes after them.", "atoms_in_the_cell": {"H": 34, "Si": 92}, "density_g_per_cm3": 1.914, "youngs_modulus_gpa": 59.1, "mean_coordination": 3.989, "mean_bond_length_angstrom": 2.358, "formation_energy_ev_per_atom": 0.216, "pressure_gpa": -0.367, "bulk_modulus_gpa": 40.678, "shear_modulus_gpa": 23.493, "failures": [], "structure_from_the_learned_potential": {"cubic_cell_side_angstrom": 13.145, "positions_angstrom": {"H": [[4.033, 4.912, 10.872], [3.317, 7.525, 2.928], [11.964, 2.148, 8.67], [2.745, 8.759, 0.382], [0.955, 12.785, 10.819], [7.551, 1.927, 7.118], [5.491, 5.898, 12.168], [0.613, 9.215, 12.786], [1.989, 3.674, 12.141], [1.408, 5.23, 0.668], [1.562, 5.255, 3.562], [10.607, 5.487, 12.583], [5.51, 5.449, 1.985], [5.368, 7.688, 2.196], [11.567, 5.949, 8.298], [2.397, 8.092, 9.219], [1.552, 1.437, 11.397], [8.523, 4.758, 12.106], [12.558, 4.049, 8.063], [1.471, 2.034, 8.721], [5.955, 1.497, 1.851], [1.953, 3.356, 5.103], [2.874, 12.196, 9.128], [2.951, 0.893, 7.268], [4.272, 2.672, 6.031], [2.665, 2.347, 2.351], [5.31, 3.055, 12.765], [2.72, 3.903, 9.046], [5.316, 1.42, 8.829], [3.391, 6.142, 4.971], [4.544, 1.289, 3.73], [4.329, 13.081, 5.542], [7.221, 12.915, 5.666], [1.576, 6.224, 7.62]], "Si": [[8.763, 2.403, 7.851], [6.931, 11.605, 8.362], [4.221, 9.908, 10.99], [7.783, 1.333, 11.08], [9.279, 1.461, 1.571], [6.346, 7.764, 8.484], [10.316, 2.751, 6.185], [6.565, 6.87, 4.802], [5.913, 4.231, 8.292], [5.333, 12.999, 0.027], [8.145, 11.187, 12.841], [10.309, 7.293, 2.693], [11.524, 1.421, 9.891], [6.402, 7.069, 12.324], [11.076, 2.872, 11.642], [12.896, 12.683, 9.95], [2.733, 8.781, 3.474], [7.221, 9.15, 5.257], [11.222, 1.126, 0.301], [4.59, 1.879, 12.183], [11.216, 12.22, 6.827], [5.966, 1.417, 3.329], [9.741, 10.019, 9.859], [13.074, 5.439, 0.683], [8.387, 6.547, 8.086], [12.088, 4.013, 2.266], [8.458, 5.868, 5.763], [6.748, 3.418, 4.203], [8.611, 6.473, 12.627], [10.159, 10.054, 13.136], [2.315, 2.241, 12.375], [3.844, 11.609, 1.309], [0.309, 12.421, 7.733], [3.602, 10.236, 6.785], [1.765, 12.502, 1.949], [7.709, 0.315, 0.075], [3.463, 11.926, 5.186], [9.588, 9.044, 5.89], [7.444, 10.577, 10.625], [9.342, 0.743, 9.409], [1.315, 12.278, 4.278], [6.56, 10.653, 3.599], [9.912, 8.402, 8.118], [11.855, 10.812, 10.815], [12.601, 7.221, 2.108], [10.013, 8.207, 11.665], [8.748, 5.793, 1.734], [11.98, 7.365, 8.503], [11.907, 5.133, 11.897], [1.524, 1.272, 7.444], [4.606, 6.345, 8.055], [12.995, 1.011, 4.244], [0.27, 9.102, 11.344], [10.83, 11.27, 3.053], [4.249, 10.669, 3.402], [5.377, 11.982, 10.984], [11.231, 10.56, 5.246], [7.423, 9.928, 1.57], [12.283, 3.947, 6.607], [5.589, 1.029, 10.24], [6.157, 8.607, 10.612], [10.895, 0.746, 5.22], [8.776, 3.482, 11.156], [9.325, 11.833, 8.308], [0.099, 5.557, 3.597], [8.153, 4.364, 9.044], [1.773, 1.617, 1.4], [10.306, 7.039, 5.01], [3.953, 9.608, 0.136], [3.951, 4.635, 9.423], [9.648, 9.443, 2.139], [7.286, 12.8, 4.174], [5.982, 9.723, 7.205], [2.157, 9.364, 9.972], [5.784, 8.403, 0.967], [9.5, 0.036, 3.453], [4.621, 5.92, 5.785], [12.036, 7.281, 10.835], [6.678, 5.46, 2.913], [2.175, 11.086, 8.412], [0.311, 10.133, 4.736], [11.646, 11.859, 12.914], [1.99, 8.833, 5.764], [0.692, 7.244, 6.979], [0.805, 2.596, 5.675], [12.909, 11.273, 1.626], [9.739, 3.779, 2.388], [12.737, 1.832, 2.029], [0.566, 9.238, 2.562], [12.359, 6.048, 5.633], [5.333, 3.721, 6.054], [8.969, 3.817, 4.663]]}}, "structure_relaxed_by_dft": {"cubic_cell_side_angstrom": 13.145, "positions_angstrom": {"H": [[4.051, 4.904, 10.876], [3.334, 7.522, 2.904], [11.966, 2.122, 8.643], [2.808, 8.673, 0.453], [0.991, 12.753, 10.833], [7.554, 1.91, 7.145], [5.439, 5.894, 12.185], [0.634, 9.159, 12.818], [1.933, 3.679, 12.146], [1.413, 5.201, 0.65], [1.553, 5.259, 3.523], [10.607, 5.534, 12.663], [5.475, 5.396, 2.01], [5.475, 7.669, 2.184], [11.654, 5.882, 8.269], [2.4, 8.074, 9.211], [1.488, 1.446, 11.403], [8.509, 4.823, 12.049], [12.63, 4.041, 8.046], [1.458, 2.058, 8.708], [5.98, 1.496, 1.878], [1.949, 3.353, 5.018], [2.855, 12.205, 9.162], [3.011, 0.942, 7.276], [4.319, 2.604, 6.037], [2.676, 2.347, 2.351], [5.231, 3.099, 12.797], [2.712, 3.904, 9.061], [5.234, 1.511, 8.889], [3.403, 6.2, 5.0], [4.516, 1.275, 3.721], [4.308, 13.1, 5.54], [7.198, 12.897, 5.701], [1.596, 6.113, 7.517]], "Si": [[8.775, 2.392, 7.87], [6.93, 11.68, 8.353], [4.17, 9.897, 10.999], [7.733, 1.369, 11.099], [9.261, 1.444, 1.596], [6.375, 7.768, 8.468], [10.341, 2.748, 6.201], [6.568, 6.853, 4.805], [5.909, 4.282, 8.277], [5.279, 13.04, 0.084], [8.133, 11.219, 12.792], [10.289, 7.282, 2.655], [11.562, 1.424, 9.898], [6.351, 7.071, 12.274], [11.085, 2.903, 11.635], [12.943, 12.675, 9.937], [2.73, 8.766, 3.466], [7.229, 9.133, 5.238], [11.207, 1.114, 0.31], [4.552, 1.899, 12.206], [11.235, 12.219, 6.888], [5.954, 1.41, 3.357], [9.868, 9.98, 9.779], [13.084, 5.429, 0.667], [8.431, 6.585, 8.063], [12.096, 4.006, 2.264], [8.482, 5.873, 5.752], [6.76, 3.4, 4.237], [8.565, 6.473, 12.612], [10.132, 10.071, 13.134], [2.268, 2.246, 12.375], [3.826, 11.595, 1.33], [0.352, 12.448, 7.707], [3.64, 10.221, 6.817], [1.747, 12.483, 1.954], [7.663, 0.343, 0.095], [3.451, 11.926, 5.227], [9.602, 9.05, 5.846], [7.278, 10.684, 10.634], [9.357, 0.753, 9.479], [1.311, 12.263, 4.287], [6.537, 10.637, 3.594], [10.021, 8.374, 8.047], [11.929, 10.787, 10.776], [12.587, 7.226, 2.071], [9.954, 8.309, 11.573], [8.715, 5.755, 1.731], [12.044, 7.313, 8.461], [11.877, 5.175, 11.901], [1.571, 1.296, 7.426], [4.584, 6.4, 8.076], [12.972, 0.974, 4.248], [0.292, 9.064, 11.368], [10.836, 11.267, 3.064], [4.221, 10.671, 3.434], [5.288, 11.984, 11.091], [11.247, 10.58, 5.268], [7.432, 9.994, 1.551], [12.314, 3.949, 6.593], [5.538, 1.012, 10.256], [6.133, 8.638, 10.581], [10.884, 0.722, 5.265], [8.784, 3.498, 11.085], [9.346, 11.82, 8.396], [0.094, 5.573, 3.582], [8.161, 4.398, 8.994], [1.774, 1.611, 1.412], [10.317, 7.047, 4.972], [3.962, 9.583, 0.16], [3.957, 4.631, 9.424], [9.636, 9.457, 2.152], [7.261, 12.78, 4.204], [6.04, 9.744, 7.209], [2.137, 9.344, 9.957], [5.844, 8.414, 0.953], [9.486, 0.02, 3.484], [4.62, 5.915, 5.82], [11.988, 7.303, 10.807], [6.654, 5.431, 2.926], [2.182, 11.09, 8.417], [0.313, 10.106, 4.75], [11.653, 11.836, 12.872], [2.027, 8.821, 5.757], [0.746, 7.211, 6.955], [0.823, 2.589, 5.631], [12.883, 11.28, 1.612], [9.75, 3.77, 2.391], [12.735, 1.814, 2.035], [0.542, 9.244, 2.561], [12.36, 6.058, 5.621], [5.331, 3.705, 6.071], [8.98, 3.81, 4.682]]}}, "notes_on_the_results": {"known_limit": "A later test found that the cells of amorphous Si₇₃H₂₇ at 1.914 g/cm³ (a packing of 87) have partly unmixed. On average, Si is 92% of the atoms in a cell's richer half and 55% in the other, where a random mix would give about 79% and 67%. The means over the cells may therefore depend on their size, and needn't be a uniform film's. "}, "run_times": ["melt and quenches on learned NEPs in LAMMPS, and an anneal on PET-MAD-S 1.6, 6 runs (125 to 126 atoms): 5,116 to 5,196 s each on 4 vCPUs (AMD EPYC).", "r²SCAN+rVV10 relaxation in VASP, 6 runs (125 to 126 atoms): 371 to 806 s each on 16 vCPUs (AMD EPYC, Intel Xeon).", "r²SCAN response to a field in VASP, 4 runs (125 to 126 atoms): 660 to 1,163 s each on 16 vCPUs (AMD EPYC, Intel Xeon).", "r²SCAN+rVV10 force constants in VASP, 4 runs (125 to 126 atoms): 527 to 681 s each on 16 vCPUs (AMD EPYC).", "r²SCAN+rVV10 elastic constants in VASP, 6 runs (125 to 126 atoms): 530 to 1,043 s each on 16 vCPUs (AMD EPYC, Intel Xeon).", "HSE06 levels in VASP, 4 runs (125 to 126 atoms): 103 to 147 s each on 16 vCPUs (AMD EPYC, Intel Xeon).", "r²SCAN optical spectrum in VASP, 4 runs (125 to 126 atoms): 356 to 466 s each on 16 vCPUs (AMD EPYC).", "r²SCAN response to a field in VASP (again, by damped steps, as the Born charges had missed their sum rule) (126 atoms): 2,106 s on 16 vCPUs (AMD EPYC)."]}